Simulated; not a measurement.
{"formula": "Ce2PS", "space_group": "I4_1/amd", "property": "magnetic ground state among collinear orders", "method": {"name": "r²SCAN", "program": "dft", "known_error": "On compounds of Ce, Yb and the actinides in our tests, it told rightly whether a magnet has a net moment or is an antiferromagnet in 29 of 41, and gave moments to 30 of 43 that have no magnetic order. Its competing phases and elements may have used any of our builds. Put on one zero, their energies agreed within 0.13 meV per atom in nine of ten, but about one magnetic run in fifty ended in another state."}, "notes": ["The moments are spins alone, and a site's is that within a sphere whose radius is about 0.4 of its atom's shortest bond.", "r²SCAN leaves the 4f electron of trivalent Ce at the Fermi level, which can make an insulator a metal. A partly filled 4f shell has several states in r²SCAN, and a calculation can end in one that is up to 0.1 eV per atom above the lowest.", "r²SCAN can give a metal moments that are too large, or that the real one lacks, and can choose the wrong order.", "The moment on Ce is the spin alone, without the orbital moment, which opposes the spin and is usually larger."], "caution": "Some of these results are doubtful; see the notes after them.", "structure": {"origin_choice": 2, "cell": {"a": 5.879, "c": 11.773}, "sites": [["Ce", "8e", 0, 0.25, 0.1226], ["P", "4a", 0, 0.75, 0.125], ["S", "4b", 0, 0.25, 0.375]], "relaxed_in": "r²SCAN", "starting_structure": "a calculated one, made by putting other elements into a structure from the Materials Project or the Crystallography Open Database and relaxing it with the learned potential PET-OMat"}, "values": {"magnetic_order": "antiferromagnetic", "kind_of_order_is_decided_in_this_method": false, "net_moment_μB_per_formula_unit": 0.0, "site_moments_μB": {"Ce": [0.98, -0.98]}, "list_of_orders": [{"order": "the ground state's order (spins opposed in all of the Ce–Ce pairs at 4.12 Å, half at 4.16 Å, all at 4.20 Å, none at 5.83 Å, none at 5.88 Å and none at 5.94 Å)", "energy_meV_per_magnetic_atom": -4.2}, {"order": "spins opposed in half of the Ce–Ce pairs at 4.12 Å, 3/4 at 4.16 Å, half at 4.20 Å, none at 5.83 Å, none at 5.88 Å and none at 5.94 Å", "energy_meV_per_magnetic_atom": -1.0}, {"order": "spins opposed in none of the Ce–Ce pairs at 4.12 Å, all at 4.16 Å, none at 4.20 Å, all at 5.83 Å, none at 5.88 Å and all at 5.94 Å", "energy_meV_per_magnetic_atom": -0.9}, {"order": "parallel spins", "energy_meV_per_magnetic_atom": 0}, {"order": "spins opposed in half of the Ce–Ce pairs at 4.12 Å, half at 4.16 Å, half at 4.20 Å, all at 5.83 Å, all at 5.88 Å and all at 5.94 Å", "energy_meV_per_magnetic_atom": 1.1}]}, "ground_state": {"method": "r²SCAN", "program": "dft", "energy_above_hull_meV_per_atom": 0}, "notes_on_the_results": {"notes": ["By their coarse meshes of k-points, the list's energies can be several meV off.", "The magnetic order is undecided, since the lowest states are too close to rank with confidence. One of them has a net moment of 2.2 μB per formula unit, and the values are for another. Spins are opposed in all of the Ce–Ce pairs at 4.12 Å and in half at 4.16 Å. The spins form alternating (001) layers, 2.9 Å apart. The pairs that S bridges at over 140° are Ce–S–Ce at 5.88 Å (179°) and 5.94 Å (180°), all parallel.", "This is the lowest state found from 12 collinear starts. The list's distances and energies, per Ce, are from rougher runs with fewer k-points, on the structure relaxed from parallel spins. With the full k-points, and relaxed only where that promised a gain, this state lies 2.5 meV per Ce below parallel spins. Relaxing this order promised next to no gain, so its structure is the one to which the parallel start relaxed. The list leaves out further states, from +0.2 up."]}}